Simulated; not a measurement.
{"formula": "LiAgV2O4F4", "space_group": "P2/c", "property": "elastic stiffness", "method": {"name": "r²SCAN, from the stresses under strains of about 1% with the atoms relaxed, at 0 K", "program": "dft", "known_error": "In our tests of r²SCAN on semiconductors and insulators without moments, the bulk modulus was typically 6% from the measured one (167 crystals), and the shear modulus 4%, mostly too high (57)."}, "notes": ["The constants are the independent ones, in Voigt's notation, with x along a and y in the plane of a and b.", "The first three moduli are a polycrystal's, as Hill's means of Reuss's and Voigt's bounds, and they give the sound speeds and the Debye temperature. The hydrostatic bulk modulus is a single crystal's, in the limit of zero pressure. The minimum conductivity is Cahill's estimate of what vibrations alone would carry in the same solid fully disordered, at high temperature, and isn't the crystal's.", "An elastically stable crystal can still have unstable vibrations.", "The remaining notes are on the crystal's structure and ground state.", "r²SCAN puts Cu's and Ag's filled d levels too high, so such a compound's gap is typically 0.8 to 1.5 eV too narrow, and can close."], "structure": {"cell": {"a": 9.859, "b": 5.718, "c": 4.856, "beta": 91.04}, "sites": [["Li", "2e", 0, 0.162, 0.25], ["Ag", "2f", 0.5, 0.1863, 0.25], ["V", "4g", 0.2477, 0.3312, 0.7483], ["O", "4g", 0.3255, 0.4057, 0.4394], ["O", "4g", 0.3514, 0.1404, 0.8755], ["F", "4g", 0.1147, 0.1408, 0.5987], ["F", "4g", 0.1237, 0.3753, 0.0502]], "relaxed_in": "r²SCAN", "starting_structure": "a measured one from the Crystallography Open Database"}, "values": {"bulk_modulus_GPa": 65.4, "shear_modulus_GPa": 27.4, "young_modulus_GPa": 72.1, "poisson_ratio": 0.32, "elastically_stable": true, "elastic_constants_GPa": {"C11": 105, "C12": 43.7, "C13": 52.7, "C22": 77.5, "C23": 45.7, "C33": 146, "C44": 38.2, "C55": 29.7, "C66": 15.8, "C15": 4.3, "C25": 0.0, "C35": 5.9, "C46": -0.5}, "density_g_per_cm3": 4.33, "hydrostatic_bulk_modulus_GPa": 62.7, "bulk_modulus_bounds_GPa": [62.7, 68.0], "shear_modulus_bounds_GPa": [25.6, 29.1], "universal_anisotropy_index": 0.77, "bulk_over_shear_modulus": 2.39, "young_moduli_along_x_y_z_GPa": [73.7, 54.3, 109], "linear_compressibilities_along_x_y_z_per_TPa": [4.68, 8.82, 2.45], "longitudinal_sound_speed_km_per_s": 4.85, "transverse_sound_speed_km_per_s": 2.52, "mean_sound_speed_km_per_s": 2.82, "debye_temperature_K": 372, "minimum_lattice_thermal_conductivity_W_per_m_K": 1.1}, "ground_state": {"method": "r²SCAN", "program": "dft", "energy_above_hull_meV_per_atom": 0, "magnetic_order": "none"}, "run_times": {"this_property": ["r²SCAN relaxation in a fixed cell for the elastic constants, 9 runs (24 atoms, 72 k-points): from 25 s (6 steps) to 77 s (7 steps) on 16 vCPUs (Intel Xeon), summing to 6.0 min."]}}